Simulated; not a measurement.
{"formula": "Ba7Sr4Ca", "space_group": "C2/m", "property": "a calculation that gave no result", "of": {"calculation": "a slab", "settings": {"faces": 3, "most_electrons": 2100, "hybrid_electrons": 1200, "states": true, "thickness": 12, "hybrid": false}, "face": "(0 1 0)"}, "method": {"name": "a slab, for the crystal as relaxed in r²SCAN", "program": "dft"}, "caution": "The crystal's structure or ground state is in some doubt; see the notes after the results.", "structure": {"cell": {"a": 11.919, "b": 7.077, "c": 17.304, "beta": 92.98}, "sites": [["Ba", "2a", 0, 0, 0], ["Ba", "4i", 0.0037, 0, 0.2571], ["Ba", "4i", 0.335, 0, 0.4233], ["Ba", "4i", 0.3385, 0, 0.1674], ["Sr", "4i", 0.328, 0, 0.9166], ["Sr", "4i", 0.3292, 0, 0.6695], ["Ca", "2c", 0, 0, 0.5]], "relaxed_in": "r²SCAN", "starting_structure": "a calculated one from the Alexandria database"}, "ground_state": {"method": "r²SCAN", "program": "dft", "energy_above_hull_meV_per_atom": 11, "magnetic_order": "antiferromagnetic"}, "notes_on_the_results": {"notes": ["The slab of (0 1 0) gave no values. A run needed more time or memory than it was given.", "The remaining notes are on the crystal's structure and ground state.", "The crystal's relaxation began in space group P-3m1 with 12 atoms in the primitive cell, and didn't keep that symmetry.", "DFT often gives a metal weak moments that the real one lacks, so this one's may not be real."]}, "run_times": {"this_calculation": ["The learned potential PET-OMat, first guess at the structure, which DFT may not use (24 atoms): 11 s on 4 vCPUs (AMD EPYC).", "The learned potential PET-OMat, screening and relaxations of candidate slabs, 4 runs: from 15 s (at most 140 atoms) to 5.4 min (at most 96 atoms, 16 faces) on 16 vCPUs, summing to 8.0 min.", "r²SCAN relaxation in a fixed cell, 4 runs (96 atoms, spin-polarised, cell with vacuum): from 11 min (4 k-points, 5 steps) to 50 min (6 k-points, 9 steps) on 32 vCPUs, summing to 2.1 h.", "r²SCAN single point, 3 runs (96 atoms, spin-polarised, cell with vacuum): from 10 min (10 k-points) to 20 min (8 k-points) on 32 vCPUs, summing to 48 min.", "r²SCAN single point, 2 runs (24 atoms, spin-polarised): 1.7 h (152 k-points) and 2.4 h (171 k-points) on 16 vCPUs (Intel Xeon).", "r²SCAN single point, unfinished (24 atoms, 190 k-points, spin-polarised): 5.0 h on 16 vCPUs (Intel Xeon).", "Together these used 241 vCPU-hours."]}}